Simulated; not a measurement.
{"material": "amorphous Al₈₀Mg₂₀ oxynitride with 9% N", "nominal_atomic_percent": {"Al": 34.19, "Mg": 8.55, "N": 5.15, "O": 52.11}, "how_its_cells_were_made": "The learned potential PET-MAD-S 1.6 cooled 6 melts of about 98 atoms (starting temperature 3100 to 3500 K) at 68 to 77 K/ps, with its pressure corrected to DFT's, to 45% of their starting temperature, and then to 300 K in a few ps. VASP, in r²SCAN+rVV10 without spin, then relaxed each glass's atoms and volume at 0 K. Springs kept the hot anions from pairing. So fast a quench leaves more disorder than a real glass has, and the composition may really crystallise or unmix.", "cells": 6, "density": {"method": "The volume that VASP's r²SCAN+rVV10 gave after the learned potential's quench.", "known_error": "It was 4% from the measured density (root mean square) in 45 oxide glasses and dense films.", "g_per_cm3": 3.02}, "thermal_conductivity": {"method": "Calculated by the harmonic theory of Allen and Feldman, in r²SCAN+rVV10 without spin, by our plane-wave PAW DFT code. That relaxed each cell's atoms again at its volume, to 0.003 eV/Å, and found its force constants by perturbation theory, at 500 eV and Γ. They were interpolated to 4×4×4 wavevectors, with the long-ranged forces of the Born charges. A mode's diffusivity sums its couplings to the others by the heat flux, and we gave that sum's delta function a Gaussian's standard deviation of 1.4 to 1.6 meV, which is four spacings of the lower half of the modes. The modes have Bose–Einstein statistics, and the structure is frozen at every temperature. Anharmonicity, the long free paths of sound waves, any electrons' heat and a film's interfaces are left out.", "known_error": "It usually reads low, and it failed its check on films. For about 55 bulk oxide glasses at room temperature, it gave a median 0.8 of the measured value, and 0.65 to 1.1 for eight in ten. About a quarter of those were measured as diffusivities, which we multiplied by our own heat capacities. For 19 oxide and nitride films the median was 0.8 too, but that range was 0.5 to 1.6, and it predicted the changes between one laboratory's films no better than assuming none. In–Zn and In–Ga–Zn oxides read 0.45 to 0.75, and no oxide of Hf or Zr could be checked. Other temperatures are nearly unchecked, and the cold values can be much lower still, as Si₃N₄'s was at 100 K.", "numerical_tests": "In tests on three to fourteen oxide cells each, other k-points, a higher cutoff or HSE06 moved the value at 300 K by under 2%. Twice the atoms moved Al₂O₃'s by 2%, and SiO₂'s by −1 ± 8%. VASP's force constants, with our own sum, agreed within 3% in two cells.", "cautions": ["Some of these results are doubtful; see the notes after them."], "at_300_k_w_per_m_k": 1.49, "its_standard_error_over_the_cells": 0.01, "by_cell_at_300_k_w_per_m_k": {"1": 1.46, "2": 1.44, "3": 1.51, "4": 1.51, "5": 1.53, "6": 1.47}, "thermal_diffusivity_at_300_k_mm2_per_s": 0.615, "by_temperature_w_per_m_k": {"100 K": 0.589, "150 K": 0.926, "200 K": 1.18, "250 K": 1.36, "300 K": 1.49, "400 K": 1.66, "500 K": 1.75, "600 K": 1.81}, "notes_on_the_results": {"cautions": ["In cell 2, some interpolated modes away from Γ are imaginary, and are left out.", "In cells 3, 4, 5 and 6, halving or doubling the Gaussian changes the value at 100 K by 10 to 13%."]}}, "minimum_thermal_conductivity": {"method": "Cahill and Pohl's formula, for comparison, with the speeds of sound from Voigt's averages of VASP's r²SCAN+rVV10 elastic constants. For those a learned potential proposed how the ions follow a strain.", "known_error": "For about 75 oxides and nitrides, the value at 300 K was a median 1.0 times the measured one, and 0.7 to 1.6 for eight in ten. Such cells' Young's moduli average about a fifth under the measured ones, so the speeds are probably a tenth low.", "longitudinal_and_transverse_speeds_km_per_s": [8.1, 4.39], "at_300_k_w_per_m_k": 1.4, "at_high_temperature_w_per_m_k": 1.9}, "thermodynamics": {"method": "Our harmonic sums over the same r²SCAN+rVV10 modes of our DFT code, at constant volume.", "known_error": "They weren't checked against measurements. They leave out anharmonicity, expansion, the glass transition and the configurational entropy.", "heat_capacity_j_per_g_k": {"100 K": 0.237, "150 K": 0.415, "200 K": 0.572, "250 K": 0.7, "300 K": 0.802, "400 K": 0.941, "500 K": 1.03, "600 K": 1.08}, "vibrational_entropy_at_300_k_j_per_k_and_mole_of_atoms": 13.7, "zero_point_energy_mev_per_atom": 88.6}, "vibrations": {"method": "Our sums over the same harmonic r²SCAN+rVV10 modes and Allen–Feldman diffusivities of our DFT code, with the cells pooled. A participation ratio is 1 where all atoms share a mode's energy equally.", "known_error": "They weren't checked against measurements. In four cells of various glasses, VASP's wavenumbers agreed within about 5 cm⁻¹ (root mean square). So small a cell describes the lowest band poorly, and overstates a localised mode's participation ratio.", "columns": ["per cent of the modes", "their mean diffusivity in mm²/s", "per cent of the conductivity at 300 K", "their mean participation ratio at Γ", "per cent of the infrared intensity at Γ, by the Born charges of every cell"], "by_wavenumber_per_cm": {"0 to 100": [2.3, 1.44, 8.2, 0.32, 0.4], "100 to 200": [11.5, 0.805, 22.0, 0.47, 2.5], "200 to 300": [15.2, 0.738, 24.7, 0.49, 4.8], "300 to 400": [14.6, 0.667, 19.3, 0.5, 8.5], "400 to 500": [12.2, 0.545, 11.5, 0.48, 10.9], "500 to 600": [11.3, 0.395, 6.5, 0.42, 13.9], "600 to 700": [11.0, 0.28, 3.6, 0.33, 20.3], "700 to 800": [9.4, 0.249, 2.2, 0.27, 21.3], "800 to 900": [8.3, 0.242, 1.5, 0.21, 12.9], "900 to 1000": [3.9, 0.24, 0.5, 0.12, 4.2], "1000 to 1100": [0.2, 0.075, 0.0, 0.03, 0.3]}}, "dielectric_response": {"method": "Perturbation theory in r²SCAN+rVV10 by our DFT code, on a shifted 2×2×2 mesh, with the ions' part from the harmonic modes at Γ. One soft mode can dominate that part in a cell, so these are medians over every cell.", "known_error": "These weren't themselves checked against measurements. In 356 oxide cells both constants were a median 2% above those of a method in VASP, whose static constant erred by about 25% against measured oxides. That one was 1.6 to 1.8 times too high for five of nine films with much La or Zr, and only 0.4 to 0.6 of the four highest measured constants, those of Nb₂O₅, SrTa₂O₆, LaLuO₃ and a bismuth borate.", "electronic_dielectric_constant": 2.9, "static_dielectric_constant": 8.9, "mean_born_charges_e": {"Al": 2.65, "Mg": 2.01, "N": -2.11, "O": -1.86}}, "run_times": ["r²SCAN+rVV10 relaxation, perturbation theory with a field and Allen–Feldman sums in our DFT code, 6 runs (96 to 103 atoms): 324 to 413 s each on 16 vCPUs (AMD EPYC, Intel Xeon)."]}